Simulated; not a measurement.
{"fragment": "Cu(CF3C(O)CC(CF3)O)(vtms)", "formula": "CuSiC10H12O2F6", "abbreviations": {"vtms": "vinyltrimethylsilane, SiC5H12"}, "face": "θ-CuAl₂(101)", "about": "Part of a network of reactions for the thermal atomic layer deposition of CuAl2 on itself. The slab was cut from the crystal at rev-vdW-DF2's lattice (a = 6.044, c = 4.870 Å), and is 6.3 Å thick, with its lowest 42% of atoms held and Al and Cu outermost. In rev-vdW-DF2 its surface energy is 20% above that of the lowest face that was tried, (001), at chemical potentials midway between those of the film's equilibria with its two neighbouring solids. In rev-vdW-DF2's tests of this slab with Cl, CO and an adatom, a finer k-mesh than the energies' moved an energy of adsorption by up to 0.03 eV (2.5%), a wider cell (where the site was the same) by 0.01 eV (1.1%), and more held layers by 0.11 eV (10.4%), where the percentages are of those energies' mean size. By rev-vdW-DF2's static energies this ending would take up more Al even at the film's Al-poor limit, so a lone fragment here binds to a face that would probably be partly covered. The film is taken to be this form of the crystal, though it may grow in another, or be amorphous.", "method": "Plane-wave PAW DFT. rev-vdW-DF2 made the structures and vibrations, from starts that learned potentials proposed, and r²SCAN+rVV10, optB88-vdW and RPBE are single points on those structures. optB88-vdW is close kin to rev-vdW-DF2, so their agreement shows little, and RPBE has no dispersion, so it binds large fragments too weakly. A star marks what is adsorbed. Each fragment is alone in its cell on a clean face, where a film that grows is crowded and rough. Energies are electronic, with no zero-point energy unless they say so. The slab is Al64Cu32, with its lowest 40 atoms held, in a cell of 1.88 nm² by 25 Å, with a dipole correction. Its k-mesh is 2×2 shifted for structures and 2×2 shifted for energies, which are extrapolated from a Gaussian smearing of 0.2 eV. Each energy had a search for lower electronic states. rev-vdW-DF2's also tested for a magnet, and the other methods have spin only where it found one. Free molecules and solids were relaxed in rev-vdW-DF2 too, in cells and meshes of their own, and each method has one cutoff for them and the slab. Atoms count as bonded within 1.22 times the sum of their covalent radii plus 0.1 Å, and hollows of different stacking aren't told apart. Wavenumbers are with the slab held still, so by the reduced mass the stretch of a bond to one of its atoms is too low, by up to about half where that atom is much the lighter.", "search": "The learned potential PET-MAD relaxed 112 starts, which were made by docking it at random sites. It then tried 96 changes to the lowest. Another learned potential relaxed 144 more starts. DFT relaxed 4 of the proposed structures.", "known_errors": ["Against 9 binding energies of H, O and small molecules on Ru, Rh and Ir, derived from measurements, the mean absolute error was 0.33 eV (29% of the mean size) in rev-vdW-DF2, 0.49 (43%) in r²SCAN+rVV10, 0.33 (29%) in optB88-vdW and 0.29 (25%) in RPBE. In rev-vdW-DF2, all of them were too strong. RPBE's error is mostly that of NH₃ and two alkanes, which it binds too weakly or not at all. In rev-vdW-DF2, 7 differences between them of over 0.2 eV (0.61 on average) were 25% off, and 100% had the right sign. So rev-vdW-DF2 missed our pass mark (0.2 eV and 25%, with differences under 50% off and 85% right in sign). Trends between faces are barely tested. No measured case had a halogen, a precursor or a large ligand, or was on Mo or a compound.", "In all 26 whole reactions that were checked against tabulated enthalpies (of metal halides, carbonyls and RuO₄), all four methods put the way from the gaseous precursor to the film too far uphill, by a mean 1.6 to 1.9 eV a molecule (47% to 57% of the mean size). Their spread doesn't show this error, and how it's shared among the steps is unknown.", "A random 75 early fragments were searched again, about three times as hard and from another seed. In rev-vdW-DF2 that found a state over 0.1 eV lower (3% of a mean formation energy) in 6 of them, by at most 0.8 eV. The larger ones among them had had about 50 to 65 starts on PET-MAD, where later ones have 112."], "first_starts_that_became_something_else_on_PET-MAD": {"Cu(vtms)* + CF3C(O)CC(CF3)O*": 11, "Cu(CF2C(O)CC(CF3)O)(vtms)* + F*": 11, "Cu(vtms)* + CF2C(O)CC(CF3)O* + F*": 4, "Cu(CF3C(O)CC(CF)O)(vtms)* + 2 F*": 3, "others": 6}, "formation_energy_eV": {"reaction": "Cu(solid) + 10 CH4(g) + SiH4(g) + 2 H2O(g) + 6 HF(g) → Cu(CF3C(O)CC(CF3)O)(vtms)* + 21 H2(g)", "rev-vdW-DF2": 11.17, "r²SCAN+rVV10": 11.99, "optB88-vdW": 10.56, "RPBE": 15.56, "range": "5.00 eV, 41% of their mean size (1.43 eV without RPBE)", "signs": "agree"}, "in_rev-vdW-DF2": {"bonded": "Cu to 3 Al and 1 Cu; O to 1 Al (×2); C to 1 Al and 1 Cu", "bonds_to_the_slab_Å": {"Cu1–Cu(s)": [2.39], "Cu1–Al(s)": [2.68, 2.7, 2.97], "O20–Al(s)": [1.82], "C22–Cu(s)": [2.16], "C22–Al(s)": [2.21], "O24–Al(s)": [1.84]}, "own_bonds_Å": {"Cu1–C2": 2.19, "Cu1–C5": 2.24, "C2–C5": 1.37, "C5–Si7": 1.9, "Si7–C8": 1.88, "Si7–C12": 1.88, "Si7–C16": 1.87, "O20–C21": 1.3, "C21–C22": 1.4, "C22–C23": 1.38, "C23–O24": 1.35, "C23–C25": 1.52, "C25–F26": 1.36, "C25–F27": 1.37, "C25–F28": 1.35, "C21–C29": 1.53, "C29–F30": 1.35, "C29–F31": 1.36, "C29–F32": 1.35}, "bader_charge_e": -2.02, "bader_charges_e": {"Cu1": 0.11, "C2": -0.12, "C5": -0.71, "Si7": 2.79, "C8": -0.72, "C12": -0.69, "C16": -0.73, "O20": -1.31, "C21": 0.72, "C22": -0.53, "C23": 0.59, "O24": -1.32, "C25": 1.73, "F26": -0.63, "F27": -0.62, "F28": -0.63, "C29": 1.76, "F30": -0.64, "F31": -0.63, "F32": -0.61}, "work_function_eV": {"clean": 4.58, "with_it": 4.53}, "d_band_centre_of_the_bonded_atoms_when_clean_eV": -3.3, "largest_move_of_a_slab_atom_Å": 0.28, "poses_and_their_eV_above_it_on_the_structures_mesh": [["Cu to 3 Al and 1 Cu; O to 1 Al (×2); C to 1 Al and 1 Cu", 0.0], ["Cu to 2 Al and 1 Cu; C to 1 Al and 1 Cu; C to 1 Al (×2); O to 1 Al (×2)", 0.25], ["Cu to 2 Al and 1 Cu; C to 1 Al; O to 1 Al (×2); C to 1 Cu", 0.42], ["O to 1 Al (×2); C to 1 Cu; C to 1 Al and 1 Cu; C to 1 Al", 0.63]], "structure_Å": "Cu1 0.00 0.00 1.14; C2 0.46 0.33 3.26; H3 1.26 1.07 3.18; H4 -0.46 0.69 3.73; C5 0.67 -1.00 3.03; H6 1.68 -1.28 2.70; Si7 -0.37 -2.44 3.73; C8 0.20 -4.05 2.94; H9 1.28 -4.20 3.04; H10 -0.30 -4.90 3.43; H11 -0.05 -4.10 1.87; C12 0.07 -2.47 5.56; H13 -0.25 -1.54 6.05; H14 1.15 -2.58 5.72; H15 -0.44 -3.31 6.06; C16 -2.22 -2.23 3.53; H17 -2.60 -1.35 4.07; H18 -2.52 -2.14 2.47; H19 -2.72 -3.12 3.94; O20 -2.46 5.22 1.49; C21 -2.00 4.12 1.99; C22 -2.14 2.86 1.40; C23 -2.43 1.68 2.05; O24 -2.18 0.46 1.52; C25 -3.30 1.61 3.29; F26 -4.38 0.82 3.07; F27 -2.64 1.07 4.36; F28 -3.75 2.82 3.68; C29 -1.15 4.38 3.24; F30 -0.65 3.24 3.77; F31 -0.10 5.19 2.94; F32 -1.87 5.00 4.19; Al(s) -0.09 0.64 -1.75; Al(s) -0.43 -1.99 -0.60; Cu(s) 1.75 -0.64 -0.35; Al(s) 1.62 1.86 0.04; Al(s) -3.34 5.34 -0.10; Al(s) -0.90 2.93 -0.43; Cu(s) -3.46 2.67 -0.30; Al(s) -3.01 0.14 -0.09"}, "notes_on_the_results": {"doubts": ["It is 0.25 eV higher in rev-vdW-DF2 in the lowest pose found with no bond past the usual limit."]}, "run_times": ["a search for a fragment's poses with the learned potential PET-MAD (128 atoms): 1,959 s on 16 vCPUs (AMD EPYC).", "relaxations with a learned potential, and not DFT (128 atoms): 35 s on one shared H100.", "rev-vdW-DF2 relaxation of a slab, 5 runs (96 to 128 atoms): 142 to 1,377 s each on 16 vCPUs (AMD EPYC, Intel Xeon).", "rev-vdW-DF2 single point on a slab, with a search for lower electronic states, 3 runs (96 to 128 atoms): 40 to 319 s each on 16 vCPUs (AMD EPYC, Intel Xeon).", "r²SCAN+rVV10 single point on a slab, with a search for lower electronic states, 2 runs (96 to 128 atoms): 136 to 274 s each on 16 vCPUs (Intel Xeon).", "optB88-vdW single point on a slab, with a search for lower electronic states, 2 runs (96 to 128 atoms): 31 to 60 s each on 16 vCPUs (AMD EPYC, Intel Xeon).", "RPBE single point on a slab, with a search for lower electronic states, 2 runs (96 to 128 atoms): 27 to 142 s each on 16 vCPUs (AMD EPYC, Intel Xeon).", "rev-vdW-DF2 force constants of an adsorbate by finite differences in the DFT code, 6 runs (128 atoms): 565 to 3,356 s each on 16 vCPUs (AMD EPYC, Intel Xeon)."]}